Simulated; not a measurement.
{"formula": "FeRh6Zn", "space_group": "P4/mmm", "property": "Bader charges", "method": {"name": "r²SCAN, with Bader's analysis of the density", "program": "our DFT code", "known_error": "In our tests on over 100 crystals, our DFT code's and VASP's mean charges of an element differed by 0.01 e in the median, and by about 0.3 e at most, in perchlorates, where our DFT code's match a calculation with all the electrons."}, "notes": ["A Bader charge is not an oxidation state: in a salt it's usually smaller, and in an alloy it also counts how the atoms share the space.", "Our own script averages the atoms' charges, and gives any maximum of the density on a bond between two like atoms of a non-metal or metalloid to those atoms.", "Electrons between the atoms, as in an electride, count as an atom's unless the density has a maximum there.", "The remaining notes are on the crystal's structure and ground state.", "r²SCAN puts the magnetic metals Cr, Fe and Co too low in energy beside many of their compounds, so one that has been made can seem unstable, most of all where that element is among its competing phases.", "r²SCAN can give a metal moments that are too large, or that the real one lacks, and can choose the wrong order."], "structure": {"cell": {"a": 3.784, "c": 7.576}, "sites": [["Fe", "1a", 0, 0, 0], ["Rh", "1c", 0.5, 0.5, 0], ["Rh", "1d", 0.5, 0.5, 0.5], ["Rh", "4i", 0, 0.5, 0.2467], ["Zn", "1b", 0, 0, 0.5]], "relaxed_in": "r²SCAN", "starting_structure": "a calculated one from the Alexandria database"}, "values": {"mean_charges_e": {"Fe": 0.8, "Rh": -0.22, "Zn": 0.53}, "mean_basin_volumes_Å3": {"Fe": 9.8, "Rh": 14.7, "Zn": 10.3}}, "ground_state": {"method": "r²SCAN", "program": "our DFT code", "energy_above_hull_meV_per_atom": 74, "magnetic_order": "antiferromagnetic"}, "run_times": {"this_property": ["Our DFT code, r²SCAN single point with Bader charges (16 atoms, 392 k-points, spin-polarised): 61 s on 16 vCPUs (AMD EPYC)."]}}